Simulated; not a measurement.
{"formula": "Na2LaBiTe4", "space_group": "P2/m", "property": "band gap", "method": {"name": "HSE06, without phonons or spin–orbit coupling, but for the values that name the coupling", "program": "dft", "known_error": "In our tests on 56 compounds of Tl, Pb or Bi, HSE06 without spin–orbit coupling missed the measured gap by 0.5 eV on average, and was usually too wide."}, "notes": ["The change that spin–orbit coupling makes to the gap is from HSE06 made self-consistent with it.", "In our tests on 16 gaps under 4 eV, HSE06 with the coupling was 0.2 eV narrower than measured on average, and it can be 1 eV narrower in an ionic crystal.", "Coordinates of k are in the reciprocal axes of the conventional cell."], "structure": {"cell": {"a": 7.867, "b": 4.541, "c": 7.892, "beta": 109.42}, "sites": [["Na", "1a", 0, 0, 0], ["Na", "1e", 0.5, 0.5, 0], ["La", "1f", 0, 0.5, 0.5], ["Bi", "1g", 0.5, 0, 0.5], ["Te", "2m", 0.2544, 0, 0.745], ["Te", "2n", 0.2592, 0.5, 0.2574]], "relaxed_in": "r²SCAN+rVV10", "starting_structure": "a calculated one from the Alexandria database"}, "values": {"band_gap_eV": 1.79, "gap_type": "indirect", "valence_top_at": "zone-boundary point k = (0, 0.5, 0)", "conduction_bottom_at": "zone-boundary point k = (0, 0, 0.5)", "least_direct_gap_eV": 2.05, "least_direct_gap_at": "zone-boundary point k = (0, 0, 0.5)", "band_gap_with_spin_orbit_eV": 1.33, "least_direct_gap_with_spin_orbit_eV": 1.4}, "ground_state": {"method": "r²SCAN+rVV10", "program": "dft", "energy_above_hull_meV_per_atom": 11, "band_gap_eV": 1.59, "band_gap_with_spin_orbit_eV": 1.12, "magnetic_order": "none"}, "run_times": {"this_property": ["HSE06 single point with band energies, 2 runs (8 atoms): 13 s (45 k-points, bands at 11 k-points) and 15 s (18 k-points, bands at 3 k-points) on 16 vCPUs.", "HSE06+SOC single point with band energies (8 atoms, 18 k-points, bands at 3 k-points): 1.9 min on 16 vCPUs (Intel Xeon).", "Together these used 37 vCPU-minutes."]}}